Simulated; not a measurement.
{"formula": "NaIn5Br6", "space_group": "C2/m", "property": "effective masses", "method": {"name": "r²SCAN+rVV10 without spin–orbit coupling or phonons, as the bare bands' conductivity masses, averaged over each edge's carriers at 300 K", "program": "The DFT code and BoltzTraP2 26.3.1", "known_error": "In our tests against HSE06 with spin–orbit coupling, r²SCAN's mean masses were 8% off for the electrons of 12 semiconductors and 13% off for the holes of nine, which were mostly too light."}, "notes": ["A carrier's mass is the harmonic mean over directions.", "The distance to the next band is the least at one k-point, among the states within 0.1 eV of the edge.", "Spin–orbit coupling on its heavy atoms can change the masses markedly.", "Coordinates of k are in the reciprocal axes of the conventional cell.", "The remaining notes are on the crystal's structure and ground state.", "The gap of a halide in r²SCAN+rVV10 is typically 25 to 35% too narrow, by our tests."], "caution": "The crystal's structure or ground state is in some doubt; see the notes after the results.", "structure": {"cell": {"a": 8.271, "b": 11.753, "c": 7.918, "beta": 101.97}, "sites": [["Na", "2a", 0, 0, 0], ["In", "2d", 0, 0.5, 0.5], ["In", "4g", 0, 0.3561, 0], ["In", "4h", 0, 0.1981, 0.5], ["Br", "4i", 0.1916, 0, 0.6933], ["Br", "8j", 0.205, 0.1659, 0.2048]], "relaxed_in": "r²SCAN+rVV10", "starting_structure": "a calculated one from the Alexandria database"}, "values": {"electron_mass_mₑ": 0.46, "electron_masses_by_direction_mₑ": {"at 4° from [10−1]": 0.25, "along b": 0.59, "at 2° from [101]": 1.2}, "electron_density_of_states_mass_mₑ": 0.58, "effective_density_of_conduction_states_at_300_K_per_cm3": 1.1e+19, "conduction_bottom_at": "Γ", "distance_to_the_next_conduction_band_eV": 0.86, "hole_mass_mₑ": 0.4, "hole_masses_by_direction_mₑ": {"along b": 0.29, "at 4° from [10−1]": 0.34, "at 6° from [101]": 0.86}, "hole_density_of_states_mass_mₑ": 0.68, "effective_density_of_valence_states_at_300_K_per_cm3": 1.4e+19, "valence_top_at": "zone-boundary point k = (0.5, 0.5, −0.5)", "distance_to_the_next_valence_band_eV": 0.46}, "ground_state": {"method": "r²SCAN+rVV10", "program": "dft", "energy_above_hull_meV_per_atom": 50, "magnetic_order": "none"}, "notes_on_the_results": {"notes": ["The remaining notes are on the crystal's structure and ground state.", "The crystal's relaxation moved far from the starting structure."]}, "run_times": {"this_property": ["r²SCAN+rVV10 single point with band energies, 6 runs (12 atoms, 24 k-points): from 8 s (bands at 44 k-points) to 20 s (bands at 248 k-points) on 16 vCPUs (Intel Xeon), summing to 97 s.", "BoltzTraP2, band interpolation and Boltzmann transport (12 atoms, 4 bands, 793 irreducible k-points): 33 s on 4 vCPUs (AMD EPYC).", "Together these used 28 vCPU-minutes."]}}